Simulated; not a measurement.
{"material": "amorphous Zn₇₀Sn₁₈In₁₂ oxide", "nominal_atomic_percent": {"In": 5.36, "O": 55.36, "Sn": 8.04, "Zn": 31.25}, "how_its_cells_were_made": "The learned potential PET-MAD-S 1.6 cooled 6 melts of about 103 atoms (starting temperature 2300 to 3200 K) at 52 to 630 K/ps, with its pressure corrected to DFT's, to 45% of their starting temperature, and then to 300 K in a few ps. VASP, in r²SCAN+rVV10 without spin, then relaxed each glass's atoms and volume at 0 K. Springs kept the hot anions from pairing. So fast a quench leaves more disorder than a real glass has, and the composition may really crystallise or unmix.", "cell": "Number 4 of 6. One cell's values scatter about the glass's.", "atoms_in_the_cell": {"In": 6, "O": 57, "Sn": 8, "Zn": 32}, "structure": {"method": "A learned potential's quench, last relaxed in r²SCAN+rVV10 by our DFT code.", "cubic_cell_side_angstrom": 10.756, "positions_angstrom": {"In": [[5.66, 7.82, 4.93], [10.16, 1.22, 0.3], [1.89, 2.81, 6.47], [6.08, 6.21, 10.13], [10.11, 2.41, 3.26], [9.0, 4.97, 1.11]], "O": [[3.8, 7.31, 6.16], [0.4, 3.28, 4.8], [10.32, 5.88, 4.65], [1.01, 8.68, 5.63], [6.63, 1.39, 3.67], [4.23, 8.84, 3.6], [10.04, 4.83, 10.04], [2.05, 6.67, 3.27], [10.53, 6.97, 0.88], [10.18, 8.15, 8.65], [6.26, 0.84, 0.98], [2.52, 5.03, 10.69], [4.87, 6.09, 1.08], [9.03, 6.19, 7.31], [2.59, 4.63, 5.37], [7.65, 1.03, 6.45], [3.0, 0.2, 10.52], [7.92, 10.05, 8.58], [2.52, 9.55, 8.2], [0.14, 4.37, 2.1], [8.96, 9.0, 6.06], [6.6, 7.34, 6.8], [7.6, 6.49, 1.26], [8.42, 3.85, 2.96], [5.57, 3.8, 2.66], [9.88, 0.58, 4.46], [5.38, 10.12, 9.48], [1.61, 6.6, 8.25], [0.38, 3.93, 7.43], [6.98, 9.47, 3.81], [4.84, 6.06, 3.93], [3.79, 2.7, 0.3], [2.77, 8.14, 0.54], [0.39, 10.23, 10.44], [0.16, 0.57, 7.55], [2.23, 0.73, 5.38], [0.99, 2.21, 9.91], [3.87, 0.68, 2.63], [6.1, 8.9, 1.41], [7.39, 7.73, 9.55], [2.83, 3.78, 2.88], [8.85, 1.51, 1.82], [5.14, 3.19, 5.75], [5.82, 1.92, 8.69], [8.67, 9.41, 0.8], [1.51, 9.46, 2.78], [8.92, 1.96, 9.41], [5.14, 9.85, 6.53], [2.9, 1.53, 7.86], [7.95, 4.15, 5.78], [0.78, 1.31, 2.02], [4.5, 7.3, 9.2], [6.37, 4.7, 8.67], [7.38, 6.88, 3.85], [3.24, 4.12, 7.91], [9.73, 8.51, 3.19], [7.31, 3.77, 0.47]], "Sn": [[7.05, 2.5, 2.02], [7.92, 8.22, 2.37], [7.03, 9.58, 10.4], [8.34, 8.12, 7.73], [5.62, 10.53, 2.7], [1.22, 4.87, 3.78], [4.3, 4.17, 4.26], [1.61, 0.45, 9.0]], "Zn": [[8.14, 10.52, 5.04], [2.57, 7.84, 4.79], [2.63, 3.39, 9.6], [2.95, 5.8, 7.05], [1.97, 9.92, 1.0], [0.67, 7.7, 2.37], [7.23, 3.0, 9.46], [0.82, 5.36, 0.5], [8.37, 5.3, 4.25], [2.79, 10.47, 3.87], [3.47, 10.73, 6.73], [6.23, 0.26, 7.67], [10.32, 3.23, 8.96], [10.53, 6.06, 8.57], [7.22, 5.41, 7.1], [2.75, 6.72, 9.84], [9.88, 4.51, 6.16], [9.03, 0.76, 7.82], [2.63, 1.93, 1.68], [10.13, 8.51, 10.52], [3.94, 4.39, 1.21], [4.96, 3.36, 7.75], [4.88, 8.2, 7.57], [1.1, 8.36, 7.58], [3.82, 7.49, 2.08], [3.76, 9.14, 9.86], [10.56, 10.33, 2.99], [6.93, 2.47, 5.38], [0.45, 10.62, 5.77], [4.79, 1.2, 10.29], [10.06, 7.78, 5.05], [6.2, 5.71, 2.5]]}}, "density": {"method": "The volume that VASP's r²SCAN+rVV10 gave after the learned potential's quench.", "known_error": "It was 4% from the measured density (root mean square) in 45 oxide glasses and dense films.", "g_per_cm3": 6.19}, "thermal_conductivity": {"method": "Calculated by the harmonic theory of Allen and Feldman, in r²SCAN+rVV10 without spin, by our plane-wave PAW DFT code. That relaxed the cell's atoms again at its volume, to 0.003 eV/Å, and found its force constants by perturbation theory, at 500 eV and Γ. They were interpolated to 4×4×4 wavevectors, with the long-ranged forces of the Born charges. A mode's diffusivity sums its couplings to the others by the heat flux, and we gave that sum's delta function a Gaussian's standard deviation of 0.95 meV, which is four spacings of the lower half of the modes. The modes have Bose–Einstein statistics, and the structure is frozen at every temperature. Anharmonicity, the long free paths of sound waves, any electrons' heat and a film's interfaces are left out.", "known_error": "It usually reads low, and it failed its check on films. For about 55 bulk oxide glasses at room temperature, it gave a median 0.8 of the measured value, and 0.65 to 1.1 for eight in ten. About a quarter of those were measured as diffusivities, which we multiplied by our own heat capacities. For 19 oxide and nitride films the median was 0.8 too, but that range was 0.5 to 1.6, and it predicted the changes between one laboratory's films no better than assuming none. In–Zn and In–Ga–Zn oxides read 0.45 to 0.75, and no oxide of Hf or Zr could be checked. Other temperatures are nearly unchecked, and the cold values can be much lower still, as Si₃N₄'s was at 100 K.", "at_300_k_w_per_m_k": 0.839, "along_x_y_and_z_at_300_k_w_per_m_k": [0.827, 0.846, 0.843], "by_temperature_w_per_m_k": {"100 K": 0.489, "150 K": 0.631, "200 K": 0.728, "250 K": 0.794, "300 K": 0.839, "400 K": 0.893, "500 K": 0.922, "600 K": 0.939}}, "dielectric_response": {"method": "Perturbation theory in r²SCAN+rVV10 by our DFT code, on a shifted 2×2×2 mesh, with the ions' part from the harmonic modes at Γ. One soft mode can dominate that part in a cell.", "known_error": "These weren't themselves checked against measurements. In 356 oxide cells both constants were a median 2% above those of a method in VASP, whose static constant erred by about 25% against measured oxides. That one was 1.6 to 1.8 times too high for five of nine films with much La or Zr, and only 0.4 to 0.6 of the four highest measured constants, those of Nb₂O₅, SrTa₂O₆, LaLuO₃ and a bismuth borate.", "electronic_dielectric_constant": 4.43, "static_dielectric_constant": 15.8, "mean_born_charges_e": {"In": 3.3, "O": -2.1, "Sn": 3.93, "Zn": 2.14}}, "notes_on_the_results": {"remarks": ["1 of the 6 melts showed Bragg peaks at first, and ended amorphous only when cooled again, faster."]}, "run_times": ["r²SCAN+rVV10 relaxation, perturbation theory with a field and Allen–Feldman sums in our DFT code (103 atoms): 688 s on 16 vCPUs (AMD EPYC)."]}